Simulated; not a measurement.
{"formula": "SrSeO3", "space_group": "P2_1/m", "property": "a calculation that gave no result", "of": {"calculation": "the study of a defect in HSE06", "settings": {"put": "Er", "on": "Sr"}}, "method": {"name": "the study of a defect in HSE06, for the crystal as relaxed in r²SCAN", "program": "VASP 6.6.1"}, "notes": ["The remaining notes are on the crystal's structure and ground state.", "The gap in r²SCAN is typically 20 to 30% too narrow, by our tests."], "structure": {"cell": {"a": 4.469, "b": 5.476, "c": 6.55, "beta": 107.23}, "sites": [["Sr", "2e", 0.1563, 0.25, 0.2997], ["Se", "2e", 0.4326, 0.25, 0.8422], ["O", "2e", 0.8275, 0.25, 0.8899], ["O", "4f", 0.3222, 0.0103, 0.6708]], "relaxed_in": "r²SCAN", "starting_structure": "a measured one from the Crystallography Open Database"}, "ground_state": {"method": "r²SCAN", "program": "our DFT code", "energy_above_hull_meV_per_atom": 0, "magnetic_order": "none"}, "notes_on_the_results": {"notes": ["Not enough of the hybrid's runs finished soundly to give an energy."]}, "run_times": {"this_calculation": ["Our DFT code, r²SCAN single point (10 atoms, 60 k-points): 7 s on 4 vCPUs (AMD EPYC).", "Our DFT code, HSE06 single point with band energies (10 atoms, 36 k-points, bands at 2 k-points): 23 s on 16 vCPUs (AMD EPYC).", "Our DFT code, r²SCAN single point with band energies (10 atoms, 144 k-points, bands at 4 k-points): 6 s on 4 vCPUs (AMD EPYC).", "Our DFT code, r²SCAN DFPT Γ-point phonons, permittivity and Born charges with their ground state (10 atoms, 60 k-points, further k-points of its own for the field's response): 18 s on 16 vCPUs (AMD EPYC).", "pydefect, finite-size charge corrections, 18 runs: 2 to 3 s each on 4 vCPUs, summing to 39 s."]}}